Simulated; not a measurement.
{"formula": "CuGa2AsS2", "space_group": "I-4m2", "property": "lattice thermal conductivity", "of": {"temperature_K": 600}, "method": {"name": "the phonons' Boltzmann equation with three-phonon, four-phonon and isotope scattering, and wave-like tunnelling between branches, on forces from r²SCAN", "program": "The DFT code, phono3py 4.13 and FourPhonon 1.3, with our own scripts for the force constants", "known_error": "In our test of r²SCAN near 300 K on 7 crystals with such strongly damped phonons, it was typically a factor of 1.4 from the measured value, and mostly too low."}, "notes": ["The crystal is taken as perfectly ordered, and any mixing of its elements on one kind of site, as in a solid solution, would usually lower the conductivity, and greatly if their masses differ widely.", "The conductivity is a mean over directions, for the perfect lattice as it is at 0 K, whether or not that survives to this temperature.", "The force constants were fitted to the forces in 156 randomly displaced supercells, with Born charges found by perturbation theory with r²SCAN.", "The strongest bonds set the cubic forces' share, which says little of a loosely held atom.", "The carriers' medians are weighted by the heat that each mode carries, and that of the free path needn't be the product of the other two. These medians follow whichever modes still carry the heat, so more scattering can raise them.", "Branches are counted from the lowest at each wavevector.", "The phonons' mesh has 1,734 wavevectors, and a listed mode's share of the heat is that of all its equivalent wavevectors together. The modes nearest Γ also stand for the longer waves that the mesh misses, so their shares, and those of the lowest frequencies, depend on the mesh. The four-phonon rates are sampled at random, so the lifetime and share of a mode that is scattered mostly that way can be far off.", "Tunnelling between branches is in the conductivity, and is left out of the shares of the heat and of the medians.", "The grains' walls are taken to scatter every phonon. The values by axis within one grain have the bulk crystal's tunnelling.", "Wavevectors q are in the reciprocal axes of the conventional cell.", "The remaining notes are on the crystal's structure and ground state.", "r²SCAN puts Cu's and Ag's filled d levels too high, so such a compound's gap is typically 0.6 to 1.1 eV too narrow, and can close."], "caution": "Some of these results are doubtful; see the notes after them.", "structure": {"cell": {"a": 3.841, "c": 16.24}, "sites": [["Cu", "2a", 0, 0, 0], ["Ga", "4e", 0, 0, 0.3393], ["As", "2c", 0, 0.5, 0.25], ["S", "4f", 0, 0.5, 0.5782]], "relaxed_in": "r²SCAN", "starting_structure": "a calculated one, made by putting other elements into a structure from the Materials Project or the Crystallography Open Database and relaxing it with the learned potential PET-OMat"}, "values": {"conductivity_W_per_m_K": 4.4, "conductivity_by_axis_W_per_m_K": {"a": 5.0, "b": 5.0, "c": 3.4}, "isotopically_pure_conductivity_W_per_m_K": 4.5, "conductivity_in_100_nm_grains_W_per_m_K": 2.6, "conductivity_by_axis_within_one_100_nm_grain_W_per_m_K": {"a": 3.0, "b": 3.0, "c": 1.6}, "frequency_below_which_heat_is_carried_in_100_nm_grains_cm-1": {"50%": 56, "90%": 123}, "percent_of_heat_by_the_lowest_three_branches_in_100_nm_grains": 73, "lattice_thermal_diffusivity_mm2_per_s": 2.2, "isochoric_heat_capacity_MJ_per_m3_K": 2.03, "heat_carriers": {"median_free_path_nm": 65, "median_speed_km_per_s": 2.6, "median_lifetime_ps": 21, "percent_of_heat_capacity_that_carries_half_the_heat": 0.5}, "frequency_below_which_heat_is_carried_cm-1": {"50%": 40, "90%": 98}, "percent_of_heat_by_frequency_cm-1": {"0 to 20": 10, "20 to 40": 41, "40 to 60": 22, "60 to 80": 11, "80 to 100": 6, "100 to 120": 3, "120 to 140": 3, "over 140": 3}, "percent_of_heat_by_branch": {"1": 37, "2": 29, "3": 18, "4": 3, "5": 2, "6": 2, "7 to 18": 9}, "modes_that_carry_the_most_heat": [{"branch": 1, "at": "q = (1/17, 0, 0)", "equivalent_wavevectors": 4, "frequency_cm-1": 12, "speed_km_per_s": 2.3, "lifetime_ps": 400, "percent_of_heat": 6.0}, {"branch": 2, "at": "q = (1/17, 0, 1/3)", "equivalent_wavevectors": 8, "frequency_cm-1": 24, "speed_km_per_s": 2.8, "lifetime_ps": 82, "percent_of_heat": 4.0}, {"branch": 2, "at": "q = (1/17, 0, 0)", "equivalent_wavevectors": 4, "frequency_cm-1": 17, "speed_km_per_s": 3.3, "lifetime_ps": 120, "percent_of_heat": 3.8}, {"branch": 3, "at": "q = (1/17, 0, 0)", "equivalent_wavevectors": 4, "frequency_cm-1": 28, "speed_km_per_s": 5.4, "lifetime_ps": 43, "percent_of_heat": 3.8}, {"branch": 1, "at": "q = (1/17, 0, 1/3)", "equivalent_wavevectors": 8, "frequency_cm-1": 22, "speed_km_per_s": 2.6, "lifetime_ps": 78, "percent_of_heat": 3.5}, {"branch": 1, "at": "q = (2/17, 1/17, 1/3)", "equivalent_wavevectors": 16, "frequency_cm-1": 32, "speed_km_per_s": 2.6, "lifetime_ps": 45, "percent_of_heat": 2.7}, {"branch": 1, "at": "q = (1/17, 1/17, 0)", "equivalent_wavevectors": 4, "frequency_cm-1": 22, "speed_km_per_s": 3.1, "lifetime_ps": 100, "percent_of_heat": 2.5}, {"branch": 3, "at": "q = (1/17, 0, 1/3)", "equivalent_wavevectors": 8, "frequency_cm-1": 46, "speed_km_per_s": 5.2, "lifetime_ps": 14, "percent_of_heat": 2.5}], "heat_capacity_weighted_anharmonic_linewidth_percent_of_frequency": 4.1, "cubic_forces_at_classical_thermal_displacements_percent_of_harmonic": 27, "four_phonon_percent_of_heat_carrying_phonons_scattering": 22, "tunnelling_percent_of_conductivity": 4}, "ground_state": {"method": "r²SCAN", "program": "dft", "energy_above_hull_meV_per_atom": 39, "magnetic_order": "none"}, "notes_on_the_results": {"notes": ["The conductivity would be 29% higher without four-phonon scattering, and 1% lower in the relaxation-time approximation.", "Our own correction for the longest sound waves, which phono3py's mesh samples poorly, gives 14% of the conductivity.", "Tunnelling isn't calculated again for the mean values without four-phonon scattering, with one isotope of each element and in grains, but is held at 0.18 W/(m K).", "By the fitted force constants, the lowest optical mode at Γ is 74 cm⁻¹, moving the atoms mostly perpendicular to c, with 53% of its kinetic energy on Cu, 20% on Ga and 18% on As; and the lowest mode of the waves that double the cell, at the zone-boundary point q = (0, 0, 1), is 52 cm⁻¹, moving the atoms mostly perpendicular to c, with 46% of its kinetic energy on Ga, 35% on As and 13% on Cu.", "At 600 K its phonons are strongly damped. Heat then also shifts their frequencies, which is left out, and can change the value by a third or more.", "A separate calculation of its harmonic spectrum, by frozen waves, found no imaginary mode at its own wavevectors."]}, "run_times": {"this_property": ["Drawing of randomly displaced supercells: 2 s on 4 vCPUs (AMD EPYC).", "r²SCAN single point, 126 runs: from 11 s (18 atoms, 63 k-points) to 47 s (30 atoms, 4×4×4 k-mesh) on 16 vCPUs (AMD EPYC), summing to 43 min.", "r²SCAN single point, 34 runs (18 atoms, 45 k-points): 27 to 37 s each on 4 vCPUs (AMD EPYC), summing to 18 min.", "r²SCAN DFPT permittivity and Born charges with their ground state (6 atoms, 400 k-points, further k-points of its own for the field's response): 25 s on 16 vCPUs (AMD EPYC).", "phono3py and FourPhonon, phonon Boltzmann transport with three-phonon scattering and randomly sampled four-phonon processes, after a fit of force constants to given forces (6 atoms, 1,734 three-phonon q-points): 2.7 min on 16 vCPUs (Intel Xeon).", "Together these used 13 vCPU-hours."]}}